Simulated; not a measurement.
{"material": "Si₀.₄₀₆₂₅Ge₀.₅₉₃₇₅/Si₀.₁₂₅Ge₀.₈₇₅ on Ge(001)", "family": "junctions of silicon, germanium and tin", "design": {"substrate": "Ge", "face": "001", "first": "Si0.40625Ge0.59375", "second": "Si0.125Ge0.875"}, "junction": "Si₀.₄₀₆₂₅Ge₀.₅₉₃₇₅/Si₀.₁₂₅Ge₀.₈₇₅ on Ge(001)", "substrate": "Ge", "face": "001", "method": "VASP. Each layer is strained to the substrate's lattice and relaxed in r²SCAN+rVV10. Its band edges are HSE06's, plus the shift that spin–orbit coupling gives the valence edge in r²SCAN. A superlattice of the two, relaxed in r²SCAN, lines them up. An alloy's conduction edge is the centre of its lowest unfolded valley. Its valence edge comes from the centre of its cell's three top levels, split again by the standard three-band formula, with its parents' calculated splitting under this strain and the cell's own strength of spin–orbit coupling.", "check_against_measurements": {"summary": "Against 19 measured junctions on (001), the barrier for holes missed by 0.10 eV on average, which passed narrowly. Most were measured by only one laboratory each, 17 have pure silicon as one side, and only three differ in tin, by up to 10%. The four barriers for electrons all join silicon to alloys with at most 35% germanium, so those in germanium-rich or tin alloys are unchecked, as are junctions of germanium with its tin alloys, the (110) face and the gaps.", "properties": {"barrier for holes": {"bar": "met", "least_change_taken_as_resolved": "0.2 eV"}, "barrier for electrons": {"bar": "missed, with only four measured junctions against the six needed, though those were 0.05 eV off on average", "least_change_taken_as_resolved": "0.2 eV"}}}, "limits": "The atoms are at rest and the interfaces abrupt. Each layer is taken as coherent and uniform, whether or not it could be grown so. This method's gaps are mostly too small, by up to about 0.3 eV in cubic III–V compounds, 0.5 in cubic II–VI ones and 0.9 in ZnO, so it can close a narrow gap that is really open. Against the centre of the top levels in cells of 256 atoms, in r²SCAN without spin–orbit coupling, an alloy's valence edge was mostly within 0.04 eV, but up to 0.12 too low in alloys of very unlike anions, whose highest, partly localised level lay up to 0.18 above it. The small cell also mixes the valleys, so the conduction edge can lie 0.3 eV above the cell's lowest level, and is then uncertain by about 0.1.", "definition": "A barrier is the step in energy that a carrier meets in passing from the first layer into the second, as the mean of the superlattice's two interfaces. For electrons it is the second layer's conduction edge less the first's, and for holes the first layer's valence edge less the second's.", "barriers_eV": {"HSE06": {"electrons": 0.261, "holes": -0.119}, "HSE06 with spin–orbit coupling": {"electrons": 0.261, "holes": -0.16}}, "alignment_as_calculated": "of type II, with electrons in the first layer and holes in the second, whose edges lie 0.55 eV apart, though its smaller barrier is near enough to zero for the method's error to change the type", "first_layer": {"material": "Si0.40625Ge0.59375", "cell": "one special quasirandom structure of 32 atoms", "unstrained_a_by_Vegards_law_A": 5.561, "mean_strain_in_plane_percent": 1.6, "strain_along_growth_axis_percent": -1.36, "mean_tensile_stress_in_plane_GPa": 2.7, "mean_bond_lengths_A": {"Ge–Ge": 2.457, "Si–Ge": 2.413, "Si–Si": 2.381}, "band_gap_eV": {"HSE06": 0.738, "HSE06 with spin–orbit coupling": 0.71}, "HSE06_valleys_above_conduction_edge_eV": {"Δ": [0.3, 0.3, 0.0], "X": [0.41, 0.41, 0.14], "L": [0.37, 0.36, 0.38, 0.37], "Γ": [1.11]}, "splitting_of_top_two_valence_bands_from_its_parents_under_this_strain_eV": 0.171, "small_cells_own_highest_level_above_the_valence_edge_eV": -0.004, "structure_before_relaxing": {"cell_A": [[7.99, 0.0, 0.0], [0.0, 7.99, 0.0], [0.0, 0.0, 10.957]], "symbols": ["Si", "Si", "Ge", "Ge", "Ge", "Si", "Si", "Ge", "Ge", "Ge", "Ge", "Ge", "Ge", "Si", "Ge", "Ge", "Si", "Ge", "Si", "Ge", "Ge", "Si", "Ge", "Si", "Si", "Ge", "Ge", "Si", "Ge", "Ge", "Si", "Si"], "positions_A": [[0.0, 0.0, 0.685], [1.998, 0.0, 2.054], [1.998, 1.998, 3.424], [0.0, 1.998, 4.794], [0.0, 0.0, 6.163], [1.998, 0.0, 7.533], [1.998, 1.998, 8.903], [0.0, 1.998, 10.272], [0.0, 3.995, 0.685], [1.998, 3.995, 2.054], [1.998, 5.993, 3.424], [0.0, 5.993, 4.794], [0.0, 3.995, 6.163], [1.998, 3.995, 7.533], [1.998, 5.993, 8.903], [0.0, 5.993, 10.272], [3.995, 0.0, 0.685], [5.993, 0.0, 2.054], [5.993, 1.998, 3.424], [3.995, 1.998, 4.794], [3.995, 0.0, 6.163], [5.993, 0.0, 7.533], [5.993, 1.998, 8.903], [3.995, 1.998, 10.272], [3.995, 3.995, 0.685], [5.993, 3.995, 2.054], [5.993, 5.993, 3.424], [3.995, 5.993, 4.794], [3.995, 3.995, 6.163], [5.993, 3.995, 7.533], [5.993, 5.993, 8.903], [3.995, 5.993, 10.272]]}, "structure_after_relaxing": {"cell_A": [[7.99, 0.0, 0.0], [0.0, 7.99, 0.0], [0.0, 0.0, 10.971]], "symbols": ["Si", "Si", "Ge", "Ge", "Ge", "Si", "Si", "Ge", "Ge", "Ge", "Ge", "Ge", "Ge", "Si", "Ge", "Ge", "Si", "Ge", "Si", "Ge", "Ge", "Si", "Ge", "Si", "Si", "Ge", "Ge", "Si", "Ge", "Ge", "Si", "Si"], "positions_A": [[0.026, 0.0, 0.701], [2.009, -0.007, 2.002], [2.006, 1.963, 3.388], [-0.024, 1.987, 4.784], [-0.004, 0.004, 6.237], [2.015, 0.024, 7.569], [2.034, 1.993, 8.902], [0.036, 1.962, 10.272], [-0.004, 3.995, 0.674], [2.036, 4.004, 2.023], [2.033, 6.029, 3.411], [0.013, 6.001, 4.809], [0.027, 3.99, 6.205], [2.01, 3.97, 7.573], [2.029, 5.997, 8.908], [-0.023, 6.029, 10.279], [3.969, 0.005, 0.653], [5.981, 0.028, 2.024], [5.984, 1.993, 3.417], [4.019, 1.984, 4.788], [3.999, -0.025, 6.198], [5.975, -0.029, 7.577], [5.958, 1.963, 8.932], [3.962, 1.99, 10.295], [3.999, 3.992, 0.627], [5.953, 3.968, 2.047], [5.959, 5.998, 3.441], [3.984, 6.005, 4.811], [3.967, 4.018, 6.168], [5.979, 4.026, 7.582], [5.961, 6.028, 8.939], [4.015, 6.002, 10.301]]}}, "second_layer": {"material": "Si0.125Ge0.875", "cell": "one special quasirandom structure of 32 atoms", "unstrained_a_by_Vegards_law_A": 5.623, "mean_strain_in_plane_percent": 0.48, "strain_along_growth_axis_percent": -0.44, "mean_tensile_stress_in_plane_GPa": 0.8, "mean_bond_lengths_A": {"Ge–Ge": 2.449, "Si–Ge": 2.41, "Si–Si": 2.374}, "band_gap_eV": {"HSE06": 0.88, "HSE06 with spin–orbit coupling": 0.811}, "HSE06_valleys_above_conduction_edge_eV": {"L": [0.02, 0.0, 0.01, 0.01], "Δ": [0.16, 0.15, 0.05], "X": [0.3, 0.26, 0.2], "Γ": [0.28]}, "splitting_of_top_two_valence_bands_from_its_parents_under_this_strain_eV": 0.045, "small_cells_own_highest_level_above_the_valence_edge_eV": 0.003, "structure_before_relaxing": {"cell_A": [[7.99, 0.0, 0.0], [0.0, 7.99, 0.0], [0.0, 0.0, 11.195]], "symbols": ["Si", "Si", "Ge", "Ge", "Ge", "Ge", "Ge", "Ge", "Ge", "Ge", "Ge", "Ge", "Ge", "Ge", "Ge", "Ge", "Ge", "Ge", "Ge", "Si", "Ge", "Ge", "Ge", "Si", "Ge", "Ge", "Ge", "Ge", "Ge", "Ge", "Ge", "Ge"], "positions_A": [[0.0, 0.0, 0.7], [1.998, 0.0, 2.099], [1.998, 1.998, 3.499], [0.0, 1.998, 4.898], [0.0, 0.0, 6.297], [1.998, 0.0, 7.697], [1.998, 1.998, 9.096], [0.0, 1.998, 10.496], [0.0, 3.995, 0.7], [1.998, 3.995, 2.099], [1.998, 5.993, 3.499], [0.0, 5.993, 4.898], [0.0, 3.995, 6.297], [1.998, 3.995, 7.697], [1.998, 5.993, 9.096], [0.0, 5.993, 10.496], [3.995, 0.0, 0.7], [5.993, 0.0, 2.099], [5.993, 1.998, 3.499], [3.995, 1.998, 4.898], [3.995, 0.0, 6.297], [5.993, 0.0, 7.697], [5.993, 1.998, 9.096], [3.995, 1.998, 10.496], [3.995, 3.995, 0.7], [5.993, 3.995, 2.099], [5.993, 5.993, 3.499], [3.995, 5.993, 4.898], [3.995, 3.995, 6.297], [5.993, 3.995, 7.697], [5.993, 5.993, 9.096], [3.995, 5.993, 10.496]]}, "structure_after_relaxing": {"cell_A": [[7.99, 0.0, 0.0], [0.0, 7.99, 0.0], [0.0, 0.0, 11.196]], "symbols": ["Si", "Si", "Ge", "Ge", "Ge", "Ge", "Ge", "Ge", "Ge", "Ge", "Ge", "Ge", "Ge", "Ge", "Ge", "Ge", "Ge", "Ge", "Ge", "Si", "Ge", "Ge", "Ge", "Si", "Ge", "Ge", "Ge", "Ge", "Ge", "Ge", "Ge", "Ge"], "positions_A": [[0.027, 0.006, 0.728], [1.979, 0.009, 2.077], [2.021, 1.966, 3.492], [0.004, 1.994, 4.892], [-0.0, 0.005, 6.305], [2.007, 0.009, 7.698], [2.022, 1.993, 9.127], [0.005, 1.966, 10.526], [0.0, 3.99, 0.707], [2.006, 3.987, 2.099], [1.997, 6.024, 3.462], [0.004, 5.997, 4.892], [0.004, 3.99, 6.299], [2.002, 3.986, 7.704], [1.999, 5.996, 9.097], [0.006, 6.024, 10.526], [3.968, 0.027, 0.7], [6.013, 0.009, 2.076], [5.969, 1.992, 3.516], [3.99, 1.989, 4.885], [3.995, 0.028, 6.274], [5.983, 0.009, 7.698], [5.97, 1.988, 9.133], [3.992, 1.992, 10.504], [3.994, 3.968, 0.676], [5.984, 3.986, 2.1], [5.992, 5.998, 3.486], [3.99, 6.002, 4.884], [3.99, 3.968, 6.268], [5.987, 3.986, 7.704], [5.993, 6.001, 9.103], [3.992, 5.998, 10.503]]}}, "superlattice_before_relaxing": {"cell_A": [[7.99, 0.0, 0.0], [0.0, 7.99, 0.0], [0.0, 0.0, 33.251]], "symbols": ["Si", "Si", "Ge", "Ge", "Ge", "Si", "Si", "Ge", "Ge", "Ge", "Ge", "Ge", "Ge", "Si", "Ge", "Ge", "Si", "Ge", "Si", "Ge", "Ge", "Si", "Ge", "Si", "Si", "Ge", "Ge", "Si", "Ge", "Ge", "Si", "Si", "Si", "Si", "Ge", "Ge", "Ge", "Ge", "Ge", "Ge", "Si", "Ge", "Si", "Ge", "Si", "Ge", "Ge", "Si", "Si", "Si", "Ge", "Ge", "Ge", "Ge", "Ge", "Ge", "Ge", "Ge", "Ge", "Ge", "Ge", "Ge", "Ge", "Ge", "Ge", "Ge", "Ge", "Si", "Ge", "Ge", "Ge", "Si", "Ge", "Ge", "Ge", "Ge", "Ge", "Ge", "Ge", "Ge", "Si", "Si", "Ge", "Ge", "Ge", "Ge", "Ge", "Ge", "Ge", "Ge", "Ge", "Si", "Ge", "Ge", "Ge", "Ge"], "positions_A": [[0.026, 0.0, 0.701], [2.009, 7.983, 2.002], [2.006, 1.963, 3.388], [7.967, 1.987, 4.784], [7.987, 0.004, 6.237], [2.015, 0.024, 7.569], [2.034, 1.993, 8.902], [0.036, 1.962, 10.272], [7.986, 3.995, 0.674], [2.036, 4.004, 2.023], [2.033, 6.029, 3.411], [0.013, 6.001, 4.809], [0.027, 3.99, 6.205], [2.01, 3.97, 7.573], [2.029, 5.997, 8.908], [7.967, 6.029, 10.279], [3.969, 0.005, 0.653], [5.981, 0.028, 2.024], [5.984, 1.993, 3.417], [4.019, 1.984, 4.788], [3.999, 7.966, 6.198], [5.975, 7.961, 7.577], [5.958, 1.963, 8.932], [3.962, 1.99, 10.295], [3.999, 3.992, 0.627], [5.953, 3.968, 2.047], [5.959, 5.998, 3.441], [3.984, 6.005, 4.811], [3.967, 4.018, 6.168], [5.979, 4.026, 7.582], [5.961, 6.028, 8.939], [4.015, 6.002, 10.301], [0.026, 0.0, 11.672], [2.009, 7.983, 12.973], [2.006, 1.963, 14.359], [7.967, 1.987, 15.755], [7.986, 3.995, 11.645], [2.036, 4.004, 12.994], [2.033, 6.029, 14.382], [0.013, 6.001, 15.78], [3.969, 0.005, 11.625], [5.981, 0.028, 12.995], [5.984, 1.993, 14.388], [4.019, 1.984, 15.759], [3.999, 3.992, 11.598], [5.953, 3.968, 13.018], [5.959, 5.998, 14.412], [3.984, 6.005, 15.782], [0.027, 0.006, 17.185], [1.979, 0.009, 18.534], [2.021, 1.966, 19.948], [0.004, 1.994, 21.348], [7.99, 0.005, 22.762], [2.007, 0.009, 24.154], [2.022, 1.993, 25.584], [0.005, 1.966, 26.983], [0.0, 3.99, 17.163], [2.006, 3.987, 18.556], [1.997, 6.024, 19.919], [0.004, 5.997, 21.349], [0.004, 3.99, 22.756], [2.002, 3.986, 24.16], [1.999, 5.996, 25.553], [0.006, 6.024, 26.983], [3.968, 0.027, 17.157], [6.013, 0.009, 18.533], [5.969, 1.992, 19.972], [3.99, 1.989, 21.342], [3.995, 0.028, 22.73], [5.983, 0.009, 24.155], [5.97, 1.988, 25.59], [3.992, 1.992, 26.961], [3.994, 3.968, 17.133], [5.984, 3.986, 18.557], [5.992, 5.998, 19.942], [3.99, 6.002, 21.341], [3.99, 3.968, 22.724], [5.987, 3.986, 24.161], [5.993, 6.001, 25.56], [3.992, 5.998, 26.959], [0.027, 0.006, 28.381], [1.979, 0.009, 29.73], [2.021, 1.966, 31.145], [0.004, 1.994, 32.545], [0.0, 3.99, 28.36], [2.006, 3.987, 29.753], [1.997, 6.024, 31.115], [0.004, 5.997, 32.545], [3.968, 0.027, 28.353], [6.013, 0.009, 29.73], [5.969, 1.992, 31.169], [3.99, 1.989, 32.538], [3.994, 3.968, 28.33], [5.984, 3.986, 29.753], [5.992, 5.998, 31.139], [3.99, 6.002, 32.537]]}, "superlattice_after_relaxing": {"cell_A": [[7.99, 0.0, 0.0], [0.0, 7.99, 0.0], [0.0, 0.0, 33.251]], "symbols": ["Si", "Si", "Ge", "Ge", "Ge", "Si", "Si", "Ge", "Ge", "Ge", "Ge", "Ge", "Ge", "Si", "Ge", "Ge", "Si", "Ge", "Si", "Ge", "Ge", "Si", "Ge", "Si", "Si", "Ge", "Ge", "Si", "Ge", "Ge", "Si", "Si", "Si", "Si", "Ge", "Ge", "Ge", "Ge", "Ge", "Ge", "Si", "Ge", "Si", "Ge", "Si", "Ge", "Ge", "Si", "Si", "Si", "Ge", "Ge", "Ge", "Ge", "Ge", "Ge", "Ge", "Ge", "Ge", "Ge", "Ge", "Ge", "Ge", "Ge", "Ge", "Ge", "Ge", "Si", "Ge", "Ge", "Ge", "Si", "Ge", "Ge", "Ge", "Ge", "Ge", "Ge", "Ge", "Ge", "Si", "Si", "Ge", "Ge", "Ge", "Ge", "Ge", "Ge", "Ge", "Ge", "Ge", "Si", "Ge", "Ge", "Ge", "Ge"], "positions_A": [[0.02, -0.004, 0.694], [2.005, 7.992, 1.997], [2.0, 1.96, 3.395], [7.964, 1.988, 4.791], [7.986, 0.001, 6.236], [2.015, 0.024, 7.569], [2.035, 1.995, 8.9], [0.036, 1.964, 10.268], [7.993, 3.999, 0.663], [2.035, 3.992, 2.023], [2.035, 6.029, 3.4], [0.016, 5.999, 4.804], [0.028, 3.991, 6.206], [2.011, 3.97, 7.571], [2.029, 5.995, 8.907], [7.966, 6.028, 10.274], [3.975, 0.03, 0.668], [5.985, 0.024, 2.031], [5.99, 1.995, 3.414], [4.021, 1.983, 4.785], [3.998, 7.965, 6.197], [5.975, 7.96, 7.576], [5.957, 1.964, 8.929], [3.962, 1.993, 10.292], [3.993, 3.963, 0.627], [5.956, 3.969, 2.037], [5.958, 5.993, 3.441], [3.982, 6.004, 4.808], [3.966, 4.017, 6.165], [5.978, 4.027, 7.579], [5.96, 6.027, 8.936], [4.016, 5.999, 10.298], [0.028, 0.0, 11.661], [2.01, 7.981, 12.965], [2.004, 1.963, 14.343], [7.974, 1.96, 15.751], [7.983, 3.997, 11.641], [2.031, 4.009, 12.989], [2.029, 6.031, 14.383], [0.008, 6.031, 15.79], [3.967, 0.004, 11.614], [5.98, 0.03, 12.977], [5.986, 1.98, 14.385], [4.012, 1.979, 15.748], [4.001, 3.993, 11.602], [5.957, 3.967, 13.026], [5.963, 6.013, 14.404], [3.99, 6.012, 15.773], [0.023, 0.013, 17.179], [1.975, 0.007, 18.53], [2.026, 1.968, 19.939], [0.003, 1.996, 21.338], [7.99, 0.011, 22.762], [2.007, 0.011, 24.158], [2.023, 1.995, 25.59], [0.005, 1.968, 26.992], [0.001, 3.983, 17.146], [2.005, 3.99, 18.544], [1.987, 6.024, 19.918], [0.006, 5.995, 21.36], [0.005, 3.986, 22.758], [2.002, 3.984, 24.162], [1.998, 5.995, 25.556], [0.005, 6.023, 26.989], [3.971, -0.024, 17.168], [6.016, 0.002, 18.538], [5.963, 1.997, 19.96], [3.99, 1.991, 21.339], [3.994, 0.029, 22.728], [5.983, 0.011, 24.157], [5.969, 1.99, 25.596], [3.992, 1.995, 26.966], [3.993, 4.02, 17.117], [5.984, 3.996, 18.543], [6.001, 5.995, 19.949], [3.988, 6.002, 21.335], [3.989, 3.969, 22.723], [5.987, 3.984, 24.162], [5.994, 6.0, 25.562], [3.993, 5.994, 26.963], [0.028, 0.005, 28.388], [1.985, 0.007, 29.732], [2.023, 1.958, 31.151], [0.01, 1.959, 32.558], [-0.001, 3.991, 28.375], [2.006, 3.987, 29.767], [2.005, 6.03, 31.125], [0.003, 6.031, 32.542], [3.967, 0.028, 28.35], [6.007, 0.01, 29.728], [5.968, 1.978, 31.185], [3.986, 1.98, 32.56], [3.997, 3.966, 28.344], [5.984, 3.984, 29.776], [5.984, 6.01, 31.147], [3.991, 6.008, 32.569]]}, "run_times": ["r²SCAN+rVV10 relaxation of a strained layer in VASP, 2 runs (32 atoms): 1,240 to 2,855 s each on 16 vCPUs (AMD EPYC).", "r²SCAN and HSE06 levels of a strained layer in VASP, 2 runs (32 atoms): 2,267 to 2,875 s each on 16 vCPUs (AMD EPYC, Intel Xeon).", "r²SCAN levels of a strained layer, without and with spin–orbit coupling, in VASP, 2 runs (32 atoms): 754 to 1,205 s each on 16 vCPUs (AMD EPYC).", "r²SCAN relaxation of the superlattice in VASP (96 atoms): 957 s on 60 vCPUs (AMD EPYC)."]}